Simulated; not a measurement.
{"formula": "Ru5Si3", "space_group": "Pbam", "property": "plasma frequency and Fermi velocity", "method": {"name": "r²SCAN", "program": "The DFT code and BoltzTraP2 26.3.1", "known_error": "In our tests on 28 metals, its plasma frequencies missed the measured ones by 13% in the median and were mostly too high, most of all in the magnets Fe and FeSn, at 1.7 and 2.6 times the measured."}, "notes": ["BoltzTraP2 interpolated the bands from 1188 irreducible k-points. The sums over the Fermi surface are at 300 K, without spin–orbit coupling. The plasma frequency is Drude's, unscreened. All electrons are taken to have one mean free path λ, which isn't calculated. Correlations that make electrons heavier are left out."], "caution": "The crystal's structure or ground state is in some doubt; see the notes after the results.", "values": {"plasma_frequency_eV": 3.05, "rms_fermi_velocity_1e5_m_per_s": 2.63, "resistivity_times_mean_free_path_1e-16_ohm_m2": 15.8, "lowest_plasma_frequency_eV": 2.4, "highest_plasma_frequency_eV": 4.01, "resistivity_times_mean_free_path_along_best_axis_1e-16_ohm_m2": 10.1, "resistivity_times_mean_free_path_along_worst_axis_1e-16_ohm_m2": 23.8}, "structure": {"cell": {"a": 5.235, "b": 9.783, "c": 4.018}, "sites": [["Ru", "2a", 0, 0, 0], ["Ru", "4g", 0.1579, 0.2731, 0], ["Ru", "4h", 0.1654, 0.6093, 0.5], ["Si", "2c", 0, 0.5, 0], ["Si", "4h", 0.1301, 0.8636, 0.5]], "relaxed_in": "r²SCAN", "starting_structure": "a calculated one from the Materials Project"}, "ground_state": {"method": "r²SCAN", "program": "dft", "energy_above_hull_meV_per_atom": 38, "magnetic_order": "none"}, "notes_on_the_results": {"notes": ["The plasma frequency is 4.01 eV along c, 2.45 along a and 2.40 along b, with a root mean square of 3.05.", "The resistivity times λ is 10.1 × 10⁻¹⁶ Ω m² along c, 20.3 along a and 23.8 along b, with a harmonic mean of 15.8.", "The remaining notes are on the crystal's structure and ground state.", "Learned potentials relaxed some other structures of this formula and put them higher, and DFT didn't calculate them, so one may still be lower."]}, "run_times": {"this_property": ["r²SCAN single point with band energies, 8 runs (16 atoms, 210 k-points): from 10 s (bands at 80 k-points) to 43 s (bands at 594 k-points) on 16 vCPUs, summing to 4.1 min.", "BoltzTraP2, band interpolation and Boltzmann transport, 4 runs (16 atoms): from 3 s (10 bands, 80 irreducible k-points) to 9 s (11 bands, 1,188 irreducible k-points) on 4 vCPUs (AMD EPYC), summing to 20 s.", "Together these used 67 vCPU-minutes."]}}